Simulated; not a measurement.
{"formula": "LaPtAg", "space_group": "Pmma", "property": "optical response and colour of a metal", "method": {"name": "r²SCAN", "program": "dft", "known_error": "In our tests on 21 metals, its reflectance near 633 nm missed the measured one by 4 percentage points in the median, but by 19 to 28 in copper, TiN and AuAl₂, and in an earlier test by 38 in VN."}, "notes": ["The spectrum is that of independent particles, without local fields or spin–orbit coupling. The free electrons' damping isn't calculated, but taken as 0.1 eV. The transitions between bands are smeared by 0.1 eV, and their lifetimes, which would smooth peaks and dips, are left out.", "A reflectance is a flat surface's at normal incidence, and the colour is that of its mirror reflection in daylight. They and ε are means over polarisations. The film is free-standing and has that mean ε, and the sunlight is AM1.5G. The sphere is far smaller than the wavelength, and a value for a range is a mean over photon energy.", "r²SCAN puts the filled d bands of Ag too high, so any transitions from them begin too low, in a true metal by some tenths of an eV. r²SCAN misplaces the f levels of La, so the transitions from or to them are unreliable.", "The lowest plasmon is taken as the first energy at which ε₁ rises through zero with an ε₂ under 2, or under 5 if that zero is sharp. The strongest peak of energy loss can lie far higher. Over 8 eV ε₁ often grazes zero, so the plasmon can be many eV wide, and another zero could have counted. Its energy hasn't been tested against measurement."], "caution": "The crystal's structure or ground state is in some doubt; see the notes after the results.", "structure": {"cell": {"a": 4.454, "b": 3.769, "c": 8.595}, "sites": [["La", "2e", 0.25, 0, 0.2088], ["Pt", "2f", 0.25, 0.5, 0.9016], ["Ag", "2f", 0.25, 0.5, 0.5859]], "relaxed_in": "r²SCAN", "starting_structure": "a calculated one from the Alexandria database"}, "values": {"unscreened_plasma_energy_of_free_electrons_eV": 4.05, "least_unscreened_plasma_energy_over_polarisations_eV": 3.39, "polarisation_of_plasmon_and_onset": "along a", "lowest_plasmon_eV": 11.07, "interband_onset_eV": null, "reflectance_percent": {"450 nm": 47, "550 nm": 45, "633 nm": 44, "650 nm": 45}, "permittivity_at_633_nm": {"ε1": 2.5, "ε2": 12}, "interband_ε2": {"0.5 eV": 46, "0.75 eV": 33, "1 eV": 24, "1.25 eV": 20, "1.5 eV": 16, "2 eV": 12, "3 eV": 11, "5 eV": 6.9}, "colour_CIELAB": {"L*": 73, "a*": -1, "b*": -2, "C*": 2}, "sunlight_absorbed_by_an_opaque_piece_percent": 46, "daylight_through_a_10_nm_film_percent": 32, "width_of_hyperbolic_range_eV": 0.0, "absorption_of_a_small_sphere_in_water_um2_per_um3": {"400 to 700 nm": 18, "700 to 1350 nm": 7.5}, "mean_interband_ε2_from_800_to_2500_nm": 26}, "ground_state": {"method": "r²SCAN", "program": "dft", "energy_above_hull_meV_per_atom": 67, "magnetic_order": "none"}, "notes_on_the_results": {"notes": ["The free electrons' plasma energy is 4.05 eV (4.5 along a, 3.4 along b and 4.2 along c). The plasmon is given for light polarised along a, where the crystal conducts best. That polarisation's ε₁ first rises through zero at 2.09 eV, but with an ε₂ of 13 that is too damped to count as a plasmon. The lowest zero that is sharp, or has little loss, is the plasmon at 11.07 eV.", "Up to 8 eV, the mean ε₂ of the transitions between bands has a local peak of 14 at 2.4 eV. For light polarised along a, the ε₂ of the transitions between bands is already over 1 at 0.3 eV, the lowest energy that is looked at, so no onset is given. A clear window, in which it stays under 1 just above the plasmon, is looked for only where the plasmon lies under 5 eV.", "At 633 nm, by axis, ε is −0.55 + 13i along a, 8.7 + 13i along b and −0.67 + 9.8i along c. Depending on the polarisation, it reflects 48% along a, 40% along b and 43% along c, a contrast of 7 points by the unrounded values.", "The absorption of a small sphere of it in water has no strong, clear peak between 0.5 and 5 eV, but rises to 73 μm² per μm³ by 5 eV. The sphere's plasmon needs ε₁ near −3.5 and a small ε₂.", "From 1.00 eV to 2.08 eV, ε₁ is negative for one polarisation and positive for another, and that is the widest of several such stretches. But to count as hyperbolic it has to be larger in size than ε₂ in both, and no such range is 0.05 eV wide. Within that stretch it comes nearest at 1.74 eV, where ε is −4.1 + 14i along a, 5.6 + 12i along b and −5.3 + 12i along c.", "The remaining notes are on the crystal's structure and ground state.", "The crystal lies 67 meV per atom above another structure of this formula, one built by analogy with a form of LaPtGa, in space group Pnma."]}, "run_times": {"this_property": ["r²SCAN single point with independent-particle optics (6 atoms, 432 k-points, 216-point k-mesh for the optics, 125 bands, k·p interpolation between the k-points): 3.8 min on 4 vCPUs (Intel Xeon)."]}}